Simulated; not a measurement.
{"formula": "V2W4Mo3", "space_group": "P-3m1", "property": "Bader charges", "method": {"name": "r²SCAN, with Bader's analysis of the density", "program": "our DFT code", "known_error": "In our tests on over 100 crystals, our DFT code's and VASP's mean charges of an element differed by 0.01 e in the median, and by about 0.3 e at most, in perchlorates, where our DFT code's match a calculation with all the electrons."}, "notes": ["A Bader charge is not an oxidation state: in a salt it's usually smaller, and in an alloy it also counts how the atoms share the space.", "Our own script averages the atoms' charges, and gives any maximum of the density on a bond between two like atoms of a non-metal or metalloid to those atoms.", "Electrons between the atoms, as in an electride, count as an atom's unless the density has a maximum there.", "The values leave out spin–orbit coupling."], "structure": {"cell": {"a": 4.412, "c": 8.103}, "sites": [["V", "2d", "1/3", "2/3", 0.2223], ["W", "2c", 0, 0, 0.3314], ["W", "2d", "1/3", "2/3", 0.8884], ["Mo", "1a", 0, 0, 0], ["Mo", "2d", "1/3", "2/3", 0.5559]], "relaxed_in": "r²SCAN", "starting_structure": "a calculated one from the Alexandria database"}, "values": {"mean_charges_e": {"V": 0.81, "W": -0.37, "Mo": -0.05}, "mean_basin_volumes_Å3": {"V": 10.2, "W": 17.5, "Mo": 15.4}}, "ground_state": {"method": "r²SCAN", "program": "our DFT code", "energy_above_hull_meV_per_atom": 17, "magnetic_order": "none"}, "run_times": {"this_property": ["Our DFT code, r²SCAN single point with Bader charges (9 atoms, 726 k-points): 43 s on 4 vCPUs (AMD EPYC)."]}}